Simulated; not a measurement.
{"formula": "FrPdH2", "space_group": "Cmcm", "property": "band gap", "method": {"name": "HSE06, without phonons or spin–orbit coupling, but for the values that name the coupling", "program": "dft", "known_error": "In our tests HSE06 closed several narrow gaps, of up to 0.3 eV, and an optical one of 0.75 eV. A zero can also be false where the real crystal has a lower symmetry."}, "notes": ["The remaining notes are on the crystal's structure and ground state.", "Nearly all the compounds of Fr from which the hull is built are copies of like elements' compounds, so a missing competing phase is likelier than usual."], "values": {"band_gap_eV": 0.0, "band_gap_with_spin_orbit_eV": 0.0}, "structure": {"cell": {"a": 5.894, "b": 11.618, "c": 5.449}, "sites": [["Fr", "4c", 0, 0.1527, 0.25], ["Pd", "4c", 0, 0.4945, 0.25], ["H", "8f", 0, 0.404, 0.5042]], "relaxed_in": "r²SCAN", "starting_structure": "a guess, made by putting other elements into another crystal's structure, with its cell estimated from like compounds, by learned potentials and a fit to DFT's volumes"}, "ground_state": {"method": "r²SCAN", "program": "dft", "energy_above_hull_meV_per_atom": 0, "band_gap_eV": 0.0, "band_gap_with_spin_orbit_eV": 0.0, "magnetic_order": "none"}, "notes_on_the_results": {"notes": ["The valence and conduction bands overlap, by at least 0.58 eV.", "When HSE06 is made self-consistent with spin–orbit coupling, any gap is still under 0.05 eV."]}, "run_times": {"this_property": ["HSE06 single point with band energies (8 atoms, 90 k-points, bands at 8 k-points): 29 s on 16 vCPUs (Intel Xeon).", "HSE06 single point (8 atoms, 90 k-points): 13 s on 16 vCPUs (Intel Xeon).", "HSE06+SOC single point with band energies (8 atoms, 90 k-points, bands at 2 k-points): 2.8 h on 32 vCPUs (Intel Xeon).", "Together these used 89 vCPU-hours."]}}